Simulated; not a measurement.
{"formula": "CaRu2GaC", "space_group": "Cmcm", "property": "optical response and colour of a metal", "method": {"name": "r²SCAN", "program": "dft", "known_error": "In our tests on 21 metals, its reflectance near 633 nm missed the measured one by 4 percentage points in the median, but by 19 to 28 in copper, TiN and AuAl₂, and in an earlier test by 38 in VN."}, "notes": ["The spectrum is that of independent particles, without local fields or spin–orbit coupling. The free electrons' damping isn't calculated, but taken as 0.1 eV. The transitions between bands are smeared by 0.1 eV, and their lifetimes, which would smooth peaks and dips, are left out.", "A reflectance is a flat surface's at normal incidence, and the colour is that of its mirror reflection in daylight. They and ε are means over polarisations. The film is free-standing and has that mean ε, and the sunlight is AM1.5G. The sphere is far smaller than the wavelength, and a value for a range is a mean over photon energy.", "The lowest plasmon is taken as the first energy at which ε₁ rises through zero with an ε₂ under 2, or under 5 if that zero is sharp. The strongest peak of energy loss can lie far higher. Over 8 eV ε₁ often grazes zero, so the plasmon can be many eV wide, and another zero could have counted. Its energy hasn't been tested against measurement."], "structure": {"cell": {"a": 4.01, "b": 10.834, "c": 7.277}, "sites": [["Ca", "4c", 0, 0.4534, 0.25], ["Ru", "8f", 0, 0.1651, 0.0562], ["Ga", "4c", 0, 0.7257, 0.25], ["C", "4a", 0, 0, 0]], "relaxed_in": "r²SCAN", "starting_structure": "a calculated one from the Alexandria database"}, "values": {"unscreened_plasma_energy_of_free_electrons_eV": 3.23, "least_unscreened_plasma_energy_over_polarisations_eV": 2.14, "polarisation_of_plasmon_and_onset": "along a", "lowest_plasmon_eV": 13.21, "interband_onset_eV": null, "reflectance_percent": {"450 nm": 48, "550 nm": 50, "633 nm": 55, "650 nm": 56}, "permittivity_at_633_nm": {"ε1": -3.8, "ε2": 18}, "interband_ε2": {"0.5 eV": 52, "0.75 eV": 42, "1 eV": 39, "1.25 eV": 39, "1.5 eV": 27, "2 eV": 17, "3 eV": 13, "5 eV": 6.2}, "plasmonic_quality_−ε1/ε2_at_633_nm": 0.22, "colour_CIELAB": {"L*": 77, "a*": 3, "b*": 3, "C*": 4}, "sunlight_absorbed_by_an_opaque_piece_percent": 41, "daylight_through_a_10_nm_film_percent": 29, "width_of_hyperbolic_range_eV": 0.0, "absorption_of_a_small_sphere_in_water_um2_per_um3": {"400 to 700 nm": 19, "700 to 1350 nm": 5.4}, "mean_interband_ε2_from_800_to_2500_nm": 40}, "ground_state": {"method": "r²SCAN", "program": "dft", "energy_above_hull_meV_per_atom": 19, "magnetic_order": "none"}, "notes_on_the_results": {"notes": ["The free electrons' plasma energy is 3.23 eV (4.0 along a, 2.1 along b and 3.3 along c). The plasmon is given for light polarised along a, where the crystal conducts best. That polarisation's ε₁ first rises through zero at 3.24 eV, but with an ε₂ of 7.6 that is too damped to count as a plasmon. The lowest zero that is sharp, or has little loss, is the plasmon at 13.21 eV.", "For light polarised along a, the ε₂ of the transitions between bands is already over 1 at 0.3 eV, the lowest energy that is looked at, so no onset is given. A clear window, in which it stays under 1 just above the plasmon, is looked for only where the plasmon lies under 5 eV.", "At 633 nm, by axis, ε is −1.0 + 13i along a, −5.8 + 25i along b and −4.6 + 14i along c. Depending on the polarisation, it reflects 49% along a, 62% along b and 56% along c, a contrast of 13 points.", "The absorption of a small sphere of it in water has no strong, clear peak between 0.5 and 5 eV, but rises to 65 μm² per μm³ by 5 eV. The sphere's plasmon needs ε₁ near −3.5 and a small ε₂.", "From 5.68 eV to 8 eV, the highest that is looked at, ε₁ is negative for one polarisation and positive for another, and that is the widest of several such stretches. But to count as hyperbolic it has to be larger in size than ε₂ in both, and no such range is 0.05 eV wide. Within that stretch it comes nearest at 6.24 eV, where ε is 1.1 + 4.1i along a, −2.9 + 5.4i along b and 0.73 + 4.6i along c."]}, "run_times": {"this_property": ["r²SCAN single point with independent-particle optics (10 atoms, 384 k-points, 140 bands, k·p interpolation between the k-points): 2.3 min on 4 vCPUs (AMD EPYC)."]}}